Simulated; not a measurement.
{"material": "amorphous Nb₃₆Ti₃₆Ta₂₈ oxide", "family": "optical oxide films and glasses", "design": {"base": "Ta", "second": "Nb", "second_percent": 36, "third": "Ti", "third_percent": 36, "fourth": null, "fourth_percent": 0}, "nominal_atomic_percent": {"Nb": 10.84, "O": 69.88, "Ta": 8.43, "Ti": 10.84}, "method": "One cell of this glass, which learned potentials quenched from the melt and DFT then relaxed. One cell's values scatter about the glass's. Springs kept the hot anions from pairing. So fast a quench leaves more disorder than a real glass has, and the composition may really crystallise or unmix. VASP then calculated the cells in r²SCAN+rVV10 at one k-point, without spin. A learned potential proposes how the ions follow a strain or a field, and directions in which it slides are pinned. That can leave one cell's modulus a fifth too high. The moduli are Voigt's averages, an upper bound. Neighbours are counted within 1.32 times the cation's usual distance to its three nearest anions, and their means are over the cations. The mean bond length averages each kind of bond's median. The formation energy is from the elements' crystals and molecules, with no correction. The electrons' responses are plain r²SCAN's. The spectrum is of independent electrons on a finer mesh, with the empty bands raised by HSE06's shift. Tauc's line is fitted where α is 30,000 to 200,000 per cm, and no gap is given where it ends well below the cells' lowest transitions. The index is at 633 nm, from ε∞ in a finite field, with that spectrum's dispersion.", "check_against_measurements": {"summary": "Against measurements on dense films and bulk glasses of oxides and oxynitrides, this method's mean error, and its root-mean-square error in a change, were: density 1% low and 5% (45 cases); Young's modulus 18% low and 21% (29 cases); index 1% high and 3% (34 cases); dielectric constant κ 3% low and 37% (76 cases); Tauc gap 13% low and 23% (31 cases, and 1 with no value). Over amorphous materials of all sorts, they were 1% high and 2% for 50 bond lengths, and 1% high and 13% for 53 coordination numbers. No formation energy or thermal conductivity was compared.", "properties": {"density": {"bar": "met", "least_change_taken_as_resolved": "12%"}, "Young's modulus": {"bar": "missed, with an error in a change of 21% (23% among films), against a bar of 11% and 64% for predicting no change", "least_change_taken_as_resolved": "26%"}, "refractive index": {"bar": "missed, with an error in a change of 4.1% among films, against a bar of 3.5% and 19% for predicting no change", "least_change_taken_as_resolved": "7%"}, "dielectric constant κ": {"bar": "missed, with an error in a change of 37% (45% among films), against a bar of 15% and 90% for predicting no change", "least_change_taken_as_resolved": "57%"}, "Tauc gap": {"bar": "missed, with an error in a change of 23%, against a bar of 9% and 39% for predicting no change", "least_change_taken_as_resolved": "26%"}, "mean bond length": {"bar": "missed, with an error in a change of 2.7% among films, against a bar of 2% and 22% for predicting no change", "least_change_taken_as_resolved": "4%"}, "mean coordination number": {"bar": "missed, with an error in a change of 13% (15% among films), against a bar of 10% and 69% for predicting no change", "least_change_taken_as_resolved": "17%"}}}, "atoms_in_the_cell": {"Nb": 11, "O": 72, "Ta": 9, "Ti": 11}, "density_g_per_cm3": 5.203, "youngs_modulus_gpa": 86.378, "mean_coordination": 5.742, "mean_bond_length_angstrom": 1.956, "formation_energy_ev_per_atom": -3.023, "bulk_modulus_gpa": 60.318, "shear_modulus_gpa": 34.241, "failures": [], "structure_from_the_learned_potential": {"cubic_cell_side_angstrom": 11.153, "positions_angstrom": {"Nb": [[4.509, 0.816, 7.414], [11.12, 3.389, 10.386], [2.95, 2.096, 1.326], [1.212, 1.057, 7.942], [6.769, 10.924, 10.362], [6.963, 2.464, 5.987], [1.867, 7.41, 2.489], [9.386, 9.158, 1.091], [8.094, 7.935, 8.311], [9.331, 3.259, 3.369], [1.865, 9.741, 5.032]], "O": [[11.074, 7.366, 3.346], [1.081, 4.729, 9.887], [0.198, 5.242, 6.402], [7.355, 9.481, 9.033], [8.081, 6.894, 9.946], [0.348, 8.642, 5.798], [0.753, 2.713, 7.2], [9.21, 4.703, 5.244], [8.349, 10.414, 0.217], [10.837, 10.659, 1.346], [8.494, 2.872, 6.929], [9.22, 9.314, 2.999], [10.897, 4.443, 3.457], [7.687, 0.767, 5.716], [8.112, 7.777, 1.174], [5.779, 8.562, 4.306], [1.316, 3.056, 0.557], [2.401, 0.392, 0.424], [5.293, 0.069, 9.05], [6.062, 3.314, 1.518], [10.452, 0.487, 7.166], [10.213, 2.424, 1.891], [2.892, 1.533, 6.661], [1.631, 9.162, 3.3], [0.309, 1.718, 9.535], [2.962, 0.711, 8.877], [9.391, 7.122, 5.187], [1.384, 5.833, 1.495], [9.168, 1.105, 3.554], [5.116, 10.476, 6.47], [9.308, 9.837, 5.896], [2.49, 3.505, 4.718], [6.987, 7.743, 6.696], [3.431, 6.088, 10.658], [7.015, 1.621, 10.496], [10.286, 2.411, 5.206], [4.622, 3.686, 9.64], [2.819, 0.101, 4.533], [1.876, 7.555, 9.221], [6.001, 6.138, 2.025], [1.537, 1.534, 2.762], [6.978, 6.056, 4.299], [11.075, 10.883, 4.352], [9.979, 3.93, 8.652], [9.835, 8.447, 8.124], [5.52, 7.82, 10.794], [3.274, 9.359, 10.196], [7.286, 3.089, 4.205], [1.454, 10.585, 6.823], [6.946, 5.0, 11.013], [3.747, 4.544, 6.845], [0.562, 10.195, 9.036], [3.476, 3.926, 1.236], [4.442, 8.32, 7.932], [1.84, 8.379, 0.898], [10.618, 8.41, 11.008], [7.061, 3.81, 9.009], [5.43, 10.528, 0.332], [3.261, 8.76, 5.6], [5.689, 2.299, 7.591], [4.58, 6.704, 5.491], [5.261, 6.156, 8.693], [4.097, 1.846, 2.815], [4.742, 4.765, 3.89], [8.509, 5.915, 7.763], [9.515, 4.267, 10.979], [5.055, 1.788, 5.344], [3.676, 7.248, 2.814], [4.407, 1.775, 0.055], [8.299, 4.467, 2.459], [6.543, 4.566, 6.48], [1.829, 6.114, 4.46]], "Ta": [[1.233, 8.874, 10.265], [10.314, 3.676, 6.75], [10.988, 5.885, 4.613], [10.975, 0.758, 2.657], [8.407, 4.952, 9.54], [5.229, 4.463, 7.996], [4.044, 7.545, 9.638], [5.113, 8.529, 6.159], [3.379, 1.875, 4.55]], "Ti": [[3.798, 0.036, 10.523], [2.285, 4.902, 0.272], [6.766, 6.752, 0.472], [5.306, 6.93, 3.714], [9.981, 8.741, 4.528], [6.42, 4.364, 2.877], [5.964, 3.161, 10.804], [7.83, 5.919, 5.819], [3.366, 5.107, 5.086], [10.837, 9.78, 7.238], [9.512, 0.591, 5.378]]}}, "structure_relaxed_by_dft": {"cubic_cell_side_angstrom": 11.138, "positions_angstrom": {"Nb": [[4.465, 0.815, 7.388], [11.039, 3.357, 10.52], [3.018, 2.105, 1.33], [1.177, 1.055, 7.963], [6.785, 10.926, 10.309], [6.932, 2.462, 5.972], [1.844, 7.381, 2.497], [9.386, 9.155, 1.085], [8.107, 7.914, 8.285], [9.347, 3.27, 3.366], [1.866, 9.739, 5.01]], "O": [[11.014, 7.302, 3.314], [0.96, 4.738, 10.002], [0.16, 5.254, 6.445], [7.38, 9.464, 8.981], [8.056, 6.882, 9.911], [0.334, 8.61, 5.755], [0.696, 2.7, 7.211], [9.193, 4.69, 5.222], [8.352, 10.4, 0.202], [10.876, 10.659, 1.316], [8.449, 2.899, 6.957], [9.244, 9.359, 2.989], [10.932, 4.398, 3.482], [7.701, 0.788, 5.707], [8.121, 7.77, 1.172], [5.8, 8.543, 4.291], [1.402, 3.004, 0.556], [2.458, 0.38, 0.466], [5.304, 0.072, 9.016], [6.108, 3.291, 1.513], [10.436, 0.479, 7.146], [10.259, 2.446, 1.806], [2.831, 1.516, 6.626], [1.541, 9.131, 3.294], [0.324, 1.738, 9.56], [2.972, 0.719, 8.856], [9.349, 7.098, 5.186], [1.422, 5.749, 1.569], [9.202, 1.157, 3.501], [5.081, 10.472, 6.436], [9.312, 9.834, 5.85], [2.461, 3.522, 4.694], [6.977, 7.684, 6.686], [3.374, 6.079, 10.604], [7.034, 1.637, 10.469], [10.228, 2.428, 5.231], [4.569, 3.687, 9.632], [2.863, 0.065, 4.473], [1.853, 7.594, 9.174], [5.988, 6.114, 2.017], [1.6, 1.571, 2.797], [6.959, 6.013, 4.28], [11.109, 10.96, 4.348], [9.947, 3.858, 8.735], [9.855, 8.408, 8.08], [5.498, 7.809, 10.787], [3.273, 9.35, 10.2], [7.27, 3.087, 4.197], [1.457, 10.546, 6.805], [6.905, 5.015, 10.993], [3.706, 4.532, 6.832], [0.556, 10.228, 9.018], [3.574, 3.926, 1.193], [4.455, 8.338, 7.924], [1.818, 8.307, 0.887], [10.593, 8.419, 10.957], [7.007, 3.809, 8.996], [5.465, 10.5, 0.308], [3.26, 8.743, 5.573], [5.655, 2.293, 7.582], [4.583, 6.695, 5.486], [5.222, 6.148, 8.675], [4.155, 1.894, 2.832], [4.726, 4.759, 3.872], [8.539, 5.854, 7.738], [9.439, 4.287, 11.029], [5.023, 1.809, 5.348], [3.662, 7.243, 2.836], [4.459, 1.756, 0.042], [8.311, 4.469, 2.474], [6.503, 4.555, 6.461], [1.807, 6.131, 4.486]], "Ta": [[1.229, 8.898, 10.252], [10.249, 3.693, 6.811], [10.959, 5.861, 4.638], [11.019, 0.794, 2.616], [8.376, 4.929, 9.533], [5.191, 4.444, 7.992], [4.028, 7.541, 9.613], [5.106, 8.509, 6.135], [3.338, 1.872, 4.535]], "Ti": [[3.825, 0.026, 10.505], [2.297, 4.873, 0.287], [6.753, 6.751, 0.469], [5.302, 6.92, 3.69], [9.953, 8.693, 4.512], [6.4, 4.348, 2.88], [5.936, 3.141, 10.79], [7.785, 5.888, 5.823], [3.345, 5.102, 5.079], [10.831, 9.756, 7.201], [9.528, 0.614, 5.336]]}}, "run_times": ["melt and quench on the learned potential PET-MAD-S 1.6, 6 runs (96 to 103 atoms): 4,883 to 11,215 s each on 4 vCPUs (AMD EPYC, Intel Xeon).", "r²SCAN+rVV10 relaxation in VASP, 6 runs (96 to 103 atoms): 666 to 1,771 s each on 16 vCPUs (AMD EPYC, Intel Xeon).", "r²SCAN response to a field in VASP, 4 runs (96 to 103 atoms): 1,650 to 4,510 s each on 16 vCPUs (AMD EPYC, Intel Xeon).", "r²SCAN+rVV10 force constants in VASP, 4 runs (96 to 103 atoms): 596 to 1,116 s each on 16 vCPUs (AMD EPYC, Intel Xeon).", "r²SCAN+rVV10 elastic constants in VASP, 6 runs (96 to 103 atoms): 1,048 to 2,642 s each on 16 vCPUs (AMD EPYC, Intel Xeon).", "HSE06 levels in VASP, 4 runs (96 to 103 atoms): 203 to 371 s each on 16 vCPUs (AMD EPYC, Intel Xeon).", "r²SCAN optical spectrum in VASP, 4 runs (96 to 103 atoms): 576 to 1,287 s each on 16 vCPUs (AMD EPYC, Intel Xeon).", "r²SCAN response to a field in VASP (again, by damped steps, as the Born charges had missed their sum rule) (103 atoms): 5,906 s on 16 vCPUs (AMD EPYC)."]}